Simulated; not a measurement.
{"formula": "In2VO5", "space_group": "Pna2_1", "property": "phonon spectrum", "method": {"name": "harmonic phonons by finite displacements in r²SCAN+U", "program": "The DFT code for the forces and phonopy 4.13 for the interpolation, with our own scripts for the force constants and sums", "known_error": "In our tests of r²SCAN on magnetic insulators, mostly with a U, the highest optical frequency at Γ, without any longitudinal shift, was typically 1% from the measured one and at worst 35% (17 crystals), and the entropy, which lacks the spins' part, up to 22% too low (4)."}, "notes": ["The force constants are from frozen waves at 12 distinct wavevectors, on a superlattice that is at least 13 Å across.", "The LO–TO splitting is from Born charges and ε∞ found by perturbation theory with PBEsol+U, on the crystal as relaxed in PBEsol+U, with a U of 2.4 eV on V, so the longitudinal modes and the highest frequency are less sure than the rest.", "The optical frequencies at Γ are without the shift of the longitudinal modes.", "The sums over the modes are given whether or not the crystal survives to each temperature, and leave out anharmonicity, thermal expansion and the spins' part.", "An instability between the calculated wavevectors could be missed, as could a weak one to a uniform strain.", "The Debye temperature is that of a Debye spectrum with the same mean frequency, and can lie far from the usual one, which rests on the sound waves.", "The dispersion's lines are in the reciprocal axes of the conventional cell, and run from Γ up to the wave that doubles the primitive cell. A point with * is interpolated, which is least sure for the lowest branches, and can make a real mode imaginary. At ζ = 0 the longitudinal modes have their shift for that direction. Only the lowest and the highest modes are listed, and … stands for the rest.", "Wavevectors q are in the reciprocal axes of the conventional cell.", "The remaining notes are on the crystal's structure and ground state.", "r²SCAN+U can choose the wrong magnetic order, or give one to a crystal that really has none.", "A U can give moments to a compound with one d electron that really has none, as it does the metal SrVO₃, and VO₂, whose ions really pair.", "With a U, an order of the d orbitals can distort a crystal far more than it really does."], "caution": "Some of these results are doubtful; see the notes after them.", "values": {"has_imaginary_modes": false, "highest_frequency_cm-1": 864, "optical_frequencies_at_gamma_cm-1": [72, 73, 79, 79, 92, 97, 100, 105, 110, 121, 127, 128, 129, 130, 135, 137, 144, 147, 152, 165, 175, 180, 186, 190, 196, 199, 214, 218, 227, 234, 235, 243, 247, 252, 255, 257, 267, 298, 308, 315, 317, 319, 321, 336, 339, 342, 342, 344, 345, 355, 357, 360, 363, 372, 375, 384, 394, 394, 394, 401, 404, 409, 417, 424, 425, 434, 439, 448, 456, 457, 461, 467, 481, 482, 486, 490, 517, 555, 555, 563, 570, 588, 591, 605, 618, 663, 664, 717, 759, 767, 768, 771, 795], "highest_longitudinal_frequency_at_gamma_cm-1": 797, "frequencies_at_zone_boundary_cm-1": {"q = (0, 1/2, 0)": [39, 39, 41, 41, 71, 71, 90, 90, 97, 97, 105, 105, 113, 113, 132, 132, 133, 133, 140, 140, 158, 158, 168, 168, 184, 184, 202, 202, 215, 215, 224, 224, 235, 235, 244, 244, 252, 252, 263, 263, 304, 304, 310, 310, 332, 332, 337, 337, 342, 342, 349, 349, 353, 353, 363, 363, 378, 378, 394, 394, 399, 399, 409, 409, 414, 414, 431, 431, 441, 441, 456, 456, 464, 464, 480, 480, 484, 484, 524, 524, 562, 562, 563, 563, 595, 595, 615, 615, 664, 664, 764, 764, 767, 767, 790, 790], "q = (1/2, 0, 1/2)": [68, 68, 68, 68, 110, 110, 110, 110, 125, 125, 125, 125, 142, 142, 142, 142, 172, 172, 172, 172, 189, 189, 189, 189, 215, 215, 215, 215, 226, 226, 226, 226, 241, 241, 241, 241, 261, 261, 261, 261, 289, 289, 289, 289, 334, 334, 334, 334, 369, 369, 369, 369, 392, 392, 392, 392, 400, 400, 400, 400, 422, 422, 422, 422, 442, 442, 442, 442, 465, 465, 465, 465, 488, 488, 488, 488, 514, 514, 514, 514, 539, 539, 539, 539, 575, 575, 575, 575, 602, 602, 602, 602, 861, 861, 861, 861], "q = (1/2, 1/2, 1/2)": [68, 68, 68, 68, 109, 109, 110, 110, 124, 124, 126, 126, 142, 142, 143, 143, 170, 170, 173, 173, 184, 184, 193, 193, 210, 210, 220, 220, 226, 226, 227, 227, 239, 239, 243, 243, 260, 260, 260, 260, 289, 289, 291, 291, 334, 334, 334, 334, 365, 365, 375, 375, 388, 388, 388, 388, 404, 404, 404, 404, 417, 417, 423, 423, 442, 442, 443, 443, 463, 463, 469, 469, 484, 484, 490, 490, 513, 513, 514, 514, 538, 538, 540, 540, 575, 575, 576, 576, 601, 601, 603, 603, 861, 861, 861, 861], "q = (0, 0, 1/2)": [69, 69, 78, 78, 89, 89, 111, 111, 117, 117, 135, 135, 148, 148, 153, 153, 154, 154, 162, 162, 187, 187, 197, 197, 210, 210, 220, 220, 228, 228, 230, 230, 239, 239, 247, 247, 259, 259, 268, 268, 306, 306, 307, 307, 323, 323, 324, 324, 351, 351, 371, 371, 380, 380, 382, 382, 395, 395, 400, 400, 417, 417, 420, 420, 439, 439, 464, 464, 465, 465, 470, 470, 482, 482, 502, 502, 508, 508, 518, 518, 545, 545, 546, 546, 565, 565, 572, 572, 595, 595, 608, 608, 860, 860, 862, 862], "q = (0, 1/2, 1/2)": [70, 70, 77, 77, 89, 89, 112, 112, 117, 117, 136, 136, 148, 148, 151, 151, 154, 154, 162, 162, 181, 181, 206, 206, 211, 211, 218, 218, 223, 223, 229, 229, 239, 239, 248, 248, 261, 261, 272, 272, 300, 300, 310, 310, 316, 316, 330, 330, 349, 349, 373, 373, 379, 379, 389, 389, 393, 393, 402, 402, 407, 407, 427, 427, 437, 437, 460, 460, 467, 467, 473, 473, 483, 483, 500, 500, 509, 509, 517, 517, 545, 545, 547, 547, 565, 565, 572, 572, 595, 595, 608, 608, 860, 860, 862, 862], "q = (1/2, 0, 0)": [72, 72, 75, 75, 78, 78, 85, 85, 89, 89, 110, 110, 111, 111, 132, 132, 132, 132, 156, 156, 159, 159, 178, 178, 187, 187, 193, 193, 210, 210, 222, 222, 232, 232, 242, 242, 258, 258, 268, 268, 298, 298, 304, 304, 319, 319, 330, 330, 349, 349, 357, 357, 358, 358, 365, 365, 384, 384, 397, 397, 402, 402, 414, 414, 417, 417, 421, 421, 426, 426, 432, 432, 466, 466, 471, 471, 511, 511, 534, 534, 555, 555, 576, 576, 591, 591, 633, 633, 664, 664, 736, 736, 768, 768, 783, 783], "q = (1/2, 1/2, 0)": [73, 73, 76, 76, 78, 78, 78, 78, 93, 93, 107, 107, 114, 114, 129, 129, 143, 143, 145, 145, 159, 159, 182, 182, 184, 184, 199, 199, 203, 203, 222, 222, 233, 233, 241, 241, 261, 261, 263, 263, 301, 301, 302, 302, 319, 319, 330, 330, 349, 349, 356, 356, 362, 362, 370, 370, 374, 374, 395, 395, 407, 407, 414, 414, 416, 416, 423, 423, 427, 427, 430, 430, 467, 467, 470, 470, 512, 512, 533, 533, 560, 560, 567, 567, 609, 609, 616, 616, 664, 664, 739, 739, 768, 768, 783, 783]}, "dispersion_cm-1": {"(ζ, 0, 0)": {"ζ = 0": [0, 0, 0, 72, 73, 79, 79, 92, 97, 100, 105, 110, 121, 128, 129, 130, 131, "…", 767, 767, 771, 771, 795], "ζ = 1/4*": [40, 41, 69, 70, 80, 81, 81, 90, 93, 95, 101, 105, 118, 120, 120, "…", 723, 752, 768, 768, 781, 789], "ζ = 1/2": [72, 72, 75, 75, 78, 78, 85, 85, 89, 89, 110, 110, 111, 111, 132, 132, 132, 132, 156, 156, 159, 159, 178, 178, 187, 187, 193, 193, 210, 210, "…", 633, 633, 664, 664, 736, 736, 768, 768, 783, 783]}, "(0, ζ, 0)": {"ζ = 0": [0, 0, 0, 72, 73, 79, 79, 92, 97, 100, 105, 109, 121, 127, 128, 129, 130, "…", 766, 767, 771, 776, 795], "ζ = 1/4*": [20, 21, 37, 58, 59, 88, 90, 92, 96, 99, 102, 108, 111, 118, 130, "…", 766, 767, 768, 782, 794], "ζ = 1/2": [39, 39, 41, 41, 71, 71, 90, 90, 97, 97, 105, 105, 113, 113, 132, 132, 133, 133, 140, 140, 158, 158, 168, 168, 184, 184, 202, 202, 215, 215, "…", 615, 615, 663, 663, 764, 764, 767, 767, 790, 790]}, "(0, 0, ζ)": {"ζ = 0": [0, 0, 0, 72, 73, 79, 79, 92, 97, 100, 105, 109, 121, 127, 128, 129, 130, "…", 766, 767, 767, 795, 797], "ζ = 1/4": [70, 80, 81, 82, 90, 92, 93, 96, 106, 114, 127, 130, 133, 137, 140, "…", 688, 841, 842, 848, 854], "ζ = 1/2": [69, 69, 78, 78, 89, 89, 111, 111, 117, 117, 135, 135, 148, 148, 153, 153, 154, 154, 162, 162, 187, 187, 197, 197, 210, 210, 220, 220, 228, 228, "…", 572, 572, 595, 595, 608, 608, 860, 860, 862, 862]}}, "density_of_states": {"bin_width_cm-1": 50, "percent_of_modes": [0, 7, 10, 9, 11, 6, 7, 11, 10, 8, 6, 4, 2, 2, 1, 1, 1, 2]}, "mean_frequency_cm-1": 348, "mean_frequency_by_element_cm-1": {"In": 161, "V": 326, "O": 427}, "debye_temperature_of_the_mean_frequency_K": 667, "widest_gap_cm-1": 0, "zero_point_energy_meV_per_atom": 64.7, "vibrational_free_energy_meV_per_atom": {"50 K": 64, "100 K": 63, "200 K": 54, "298 K": 37, "600 K": -50, "1000 K": -221}, "vibrational_entropy_J_per_K_mol_atoms": {"50 K": 1.2, "100 K": 4.7, "200 K": 12.7, "298 K": 19.7, "600 K": 34.8, "1000 K": 46.9}, "isochoric_heat_capacity_J_per_K_mol_atoms": {"50 K": 2.8, "100 K": 7.8, "200 K": 15.4, "298 K": 19.4, "600 K": 23.2, "1000 K": 24.3}, "isochoric_specific_heat_at_298_K_J_per_g_K": 0.429, "mean_on_site_force_constant_N_per_m": {"In": 230, "V": 403, "O": 198}, "rms_displacement_along_one_axis_at_298_K_Å": {"In": 0.069, "V": 0.061, "O": 0.079}, "rms_displacement_along_one_axis_at_0_K_Å": {"In": 0.034, "V": 0.037, "O": 0.055}, "rms_displacement_by_axis_at_298_K_Å": {"In": {"a": 0.075, "b": 0.069, "c": 0.063}, "V": {"a": 0.065, "b": 0.066, "c": 0.051}, "O": {"a": 0.083, "b": 0.079, "c": 0.074}}}, "structure": {"cell": {"a": 7.264, "b": 14.917, "c": 3.458}, "sites": [["In", "4a", 0.1, 0.0836, 0], ["In", "4a", 0.1711, 0.7398, 0.0025], ["V", "4a", 0.1078, 0.423, 0.9766], ["O", "4a", 0.0621, 0.1758, 0.5017], ["O", "4a", 0.0686, 0.4531, 0.4974], ["O", "4a", 0.1269, 0.6499, 0.4986], ["O", "4a", 0.1554, 0.9944, 0.4991], ["O", "4a", 0.2395, 0.3224, 0.0089]], "relaxed_in": "r²SCAN+U (U = 1 eV on V)", "starting_structure": "a measured one from the Crystallography Open Database"}, "ground_state": {"method": "r²SCAN+U", "program": "dft", "energy_above_hull_meV_per_atom": 0, "magnetic_order": "ferromagnetic", "kind_of_order_is_decided_in_this_method": false}, "notes_on_the_results": {"notes": ["The zone's boundary is listed only where a wave doubles the cell. The softest mode there has 65% of its kinetic energy on In, 21% on O and 13% on V, and moves the atoms mostly along a.", "The spectrum has no gap wider than 6 cm⁻¹.", "The forces are those of its calculated ferromagnetic order at 0 K.", "Its d or f orbitals are ordered, and how its modes split depends on which of their states the search found.", "The remaining notes are on the crystal's structure and ground state.", "The crystal's relaxation began in space group Pnma with 32 atoms in the primitive cell, and didn't keep that symmetry.", "The magnetic order is undecided, since the lowest states are too close to rank with confidence.", "The gap depends on the order: in r²SCAN+U and on the same k-points, another state, with opposed spins and no net moment, has a gap that is 0.10 eV wider."]}, "run_times": {"this_property": ["r²SCAN+U single point, 219 runs (spin-polarised): from 79 s (32 atoms, 128 k-points) to 7.0 min (64 atoms, 64 k-points) on 16 vCPUs, summing to 13 h.", "r²SCAN+U single point, 96 runs (128 atoms, 32 k-points, spin-polarised): 5.9 to 13 min each on 16 vCPUs (AMD EPYC), summing to 15 h.", "PBEsol+U single point, 2 runs (32 atoms, 30 k-points, spin-polarised): 53 to 72 s each on 4 vCPUs (AMD EPYC).", "PBEsol+U single point (32 atoms, 128 k-points, spin-polarised): 43 s on 16 vCPUs (AMD EPYC).", "PBEsol+U search for the lowest filling of the orbitals (32 atoms, 10 k-points, spin-polarised, light settings): 2.4 min on 4 vCPUs (AMD EPYC).", "PBEsol+U relaxation, 2 runs (32 atoms, spin-polarised): 57 s (108 k-points, 2 steps) and 85 s (56 k-points, 9 steps) on 16 vCPUs (AMD EPYC).", "PBEsol+U single point with band energies, 2 runs (32 atoms, 108 k-points, spin-polarised): 49 s (bands at 12 k-points) and 75 s (bands at 102 k-points) on 16 vCPUs (AMD EPYC).", "PBEsol+U DFPT permittivity and Born charges with their ground state, 2 runs (32 atoms, spin-polarised): 9.2 min (72 k-points, 144-point k-mesh for the field's response in a reduced basis) and 62 min (252 k-points, 1,008-point k-mesh for the field's response in a reduced basis) on 32 vCPUs.", "phonopy, phonon spectrum and thermal properties from given force constants (32 atoms): 8 s on 4 vCPUs (AMD EPYC).", "phonopy, phonon density of states from given force constants (32 atoms): 4 s on 4 vCPUs (AMD EPYC).", "phonopy, phonon dispersion from given force constants (32 atoms): 2 s on 4 vCPUs (AMD EPYC).", "Together these used 485 vCPU-hours."]}}